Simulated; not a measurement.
{"formula": "C6H4N10S2Zn", "space_group": "C2/c", "property": "band gap under pressure", "method": {"name": "r²SCAN+rVV10, from cells of slightly less and more volume with the shape and atoms relaxed, at 0 K", "program": "dft", "known_error": "In our tests of r²SCAN on nine mostly stiff crystals without moments, the gap's dE/d ln V was on average 1.0 eV from the measured one and its dE/dP 7 meV per GPa, though a soft crystal's error per GPa can be many times that."}, "notes": ["Its molecules, chains or layers are only weakly bound to one another, so the modulus, and any slope per GPa, is rough.", "The remaining notes are on the crystal's structure and ground state.", "The gap in r²SCAN+rVV10 is typically 20 to 30% too narrow, by our tests."], "caution": "Some of these results are doubtful; see the notes after them.", "structure": {"cell": {"a": 11.827, "b": 5.728, "c": 17.767, "beta": 106.96}, "sites": [["Zn", "4e", 0, 0.2337, 0.25], ["C", "8f", 0.0428, 0.0763, 0.6201], ["C", "8f", 0.1518, 0.5098, 0.8852], ["C", "8f", 0.2268, 0.2239, 0.8329], ["N", "8f", 0.0213, 0.0634, 0.1627], ["N", "8f", 0.126, 0.4579, 0.3094], ["N", "8f", 0.1735, 0.3625, 0.7758], ["N", "8f", 0.2158, 0.3089, 0.9027], ["N", "8f", 0.2403, 0.3061, 0.0274], ["H", "8f", 0.1265, 0.3807, 0.4269], ["H", "8f", 0.2255, 0.4346, 0.1711], ["S", "8f", 0.0701, 0.2688, 0.5619]], "relaxed_in": "r²SCAN+rVV10", "starting_structure": "a measured one from the Crystallography Open Database"}, "values": {"gap_slope_with_pressure_meV_per_GPa": 65.2, "gap_slope_with_log_volume_eV": -0.77, "least_direct_gap_slope_with_log_volume_eV": -0.3, "hydrostatic_bulk_modulus_GPa": 11.8}, "ground_state": {"method": "r²SCAN+rVV10", "program": "dft", "energy_above_hull_meV_per_atom": 388, "band_gap_eV": 1.51, "magnetic_order": "none"}, "notes_on_the_results": {"notes": ["With 2% less and more volume (steps of 0.02 in ln V), and the shape and atoms relaxed, the pressure changes by +0.26 and −0.21 GPa, which is a bulk modulus of 11.8 GPa. Each 1% of volume changes a by 0.89%, b by 0.13% and c by 0.41%, and the angles too.", "The r²SCAN+rVV10 gap changes by +16 meV when squeezed and by −15 meV when stretched, so dE/d ln V is −0.77 eV and dE/dP is 65.2 meV per GPa.", "The least direct gap changes by +7 meV when squeezed and by −5 meV when stretched, so its dE/d ln V is −0.30 eV and its dE/dP is 25.7 meV per GPa.", "A slope of under 1 eV in the volume is within the method's error, so even its sign is unsure."]}, "run_times": {"this_property": ["r²SCAN+rVV10 relaxation in a fixed cell, 9 runs (46 atoms, 80 k-points): from 16 s (1 step) to 80 s (8 steps) on 16 vCPUs (AMD EPYC), summing to 7.3 min.", "r²SCAN+rVV10 single point with band energies, 3 runs (46 atoms, 15 k-points, bands at 34 k-points): 12 to 14 s each on 16 vCPUs (AMD EPYC), summing to 39 s.", "Together these used 2.1 vCPU-hours."]}}